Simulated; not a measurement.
{"formula": "AlGeO3", "space_group": "P-31m", "property": "point defect", "of": {"defect": "F on O's site"}, "method": {"name": "r²SCAN supercell at one k-point, searched from several starting structures in PBEsol, corrected for its size, and set against HSE06's band edges", "program": "VASP 6.6.1, with our DFT code for the band edges and the permittivity, and pydefect 0.10.1 for the correction", "known_error": "Twenty donors' levels were 0.15 eV from measured ones on average, but the seven deeper than 0.1 eV were 0.4 off and the worst 1.4; formation energies were 0.5 eV off for Schottky and Frenkel pairs, nearly all in halides, and a like calculation of neutral oxygen vacancies was 0.8 eV off."}, "notes": ["Charges from +1 to −1 were calculated, in a supercell of 80 atoms whose images lie 9.6 Å apart. There, at one mean-value k-point, away from Γ, VASP relaxed twelve defect structures with PBEsol, and then, with r²SCAN, the best at each charge that the defect held. A relaxation stops, often at its first step in the second functional, once it is predicted to gain under 4 meV more in the first or 8 meV in the second, and that gain is counted. One that runs out of steps may have up to 50 meV left. The size correction (after Kumagai and Oba) uses a static permittivity of 6.8 to 9.9 by axis.", "The remaining notes are on the crystal's structure and ground state.", "The gap in r²SCAN is typically 20 to 30% too narrow, by our tests."], "caution": "Some of these results are doubtful; see the notes after them.", "structure": {"cell": {"a": 4.822, "c": 5.785}, "sites": [["Al", "2c", "1/3", "2/3", 0], ["Ge", "2e", 0, 0, 0.2916], ["O", "6k", 0.3446, 0, 0.1798]], "relaxed_in": "r²SCAN", "starting_structure": "a calculated one from the Open Quantum Materials Database"}, "values": {"host_band_gap_eV": 5.04, "stable_charges": [1, -1], "further_charges_may_be_stable": true, "transition_levels": [{"charges": "+1/-1", "above_valence_band_eV": 3.3, "below_conduction_band_eV": 1.73}], "formation_energy_with_fermi_level_at_valence_band_top_eV": {"+1": -1.08, "0": 2.23, "-1": 5.52}, "formation_energy_with_fermi_level_in_mid_gap_eV": 1.44, "growth_for_these_energies": {"favours_the_defect": "most", "chemical_potentials_from_elements_at_0_K_eV": {"F": -3.99, "O": -2.73}, "in_equilibrium_with": ["the phases into which the crystal would decompose, in its place", "elemental Ge", "solid GeO₂ from the Materials Project", "solid Al₂GeO₅ (structure by analogy)", "solid Al₂GeO₄F₂ from the Materials Project"]}, "capture_of_a_carrier": {"charge_before": -1, "captures": "hole", "zero_phonon_line_eV": 3.3, "relaxation_energy_eV": 1.1, "mean_phonon_energy_meV": 62, "huang_rhys_factor": 17.9, "classical_barrier_to_nonradiative_capture_eV": 1.09, "emission_peak_if_radiative_eV": 2.19, "emission_width_at_300_K_eV": 0.67}}, "ground_state": {"method": "r²SCAN", "program": "our DFT code", "energy_above_hull_meV_per_atom": 19, "magnetic_order": "none"}, "notes_on_the_results": {"notes": ["Aligned by the mean electrostatic potential, HSE06's valence-band top lies 0.61 eV below r²SCAN's, and its conduction-band bottom 0.30 eV above r²SCAN's, whose gap is 4.13 eV with the supercell's settings. Unless it is said below, a deep level stays put while those edges move, so its depth changes by that edge's shift.", "The level (+1/−1) takes more than one electron at once, but there the charge 0 lies 0.01 eV higher, so near that a negative U isn't shown.", "At a charge of +1, it has 1 Ge at 1.99 Å and 2 Al at 2.04 Å, where O had 1 Ge at 1.78 Å and 2 Al at 1.89 Å. At a charge of −1, it has 2 Al at 1.83 Å, where O had 1 Ge at 1.78 Å and 2 Al at 1.89 Å (of which 1 Ge is now 3.43 Å away), and one Ge atom has moved 1.6 Å away from the defect's site.", "These energies put the crystal 19 meV per atom above its competing phases of other formulas, which is within the functional's error, so it is taken as level with them, which narrows the chemical potentials' range or fixes them.", "At a charge of −1 the defect can capture a hole from the valence-band top, which frees 3.30 eV. The atoms then move, by 4.2 amu^½ Å in mass-weighted distance, and give 1.10 eV to phonons, so the emission peaks at 2.19 eV. Of that relaxation, 0.27 eV is the correction for the cell's size, mostly for the ions' polarisation beyond it. The motion and its forces are only those within the cell. By the forces that set off that motion, the phonons' mean energy is 62 meV, and so the Huang–Rhys factor is 18. That makes the band 0.61 eV wide at half its height in the cold, and 0.67 eV at 300 K. The two states' parabolas cross 1.1 eV up, which is the classical barrier to capture without light. Any error in HSE06's gap passes into these energies. This capture is at the level (0/−1), 3.30 eV above the valence-band top and 1.74 eV below the conduction-band bottom. That isn't among the levels above, since the state at a charge of 0 misses being stable by 0.01 eV where it comes nearest. In that state, with one unpaired electron and 61% of the atoms' spin on two Ge, it has 2 Al at 1.85 Å, where O had 1 Ge at 1.78 Å and 2 Al at 1.89 Å (of which 1 Ge is now 3.11 Å away), and one Ge atom has moved 1.3 Å away from the defect's site. Stiff modes rule the phonons' mean energy, so the Huang–Rhys factor is a lower bound. In our tests in GaN, this method's emission peaks were 0.15 to 0.9 eV too low.", "F₂ and O₂ are taken as no richer than at 1000 K and 1 bar, and all else is at 0 K. With the Fermi level less than 1.08 eV above the valence-band top its energy is below zero, so it would form until it had pushed the Fermi level back.", "Only the nearest neighbours are listed, so longer bonds may be left out. HSE06 often makes so wide a gap too narrow, by a few tenths of an eV or, in the widest, by over 2 eV, so levels may lie further from one edge or both than is given, and one just inside the true gap may be missed. The edges' error also passes into the formation energies of charged states, and of those with a shallow or localised carrier."]}, "run_times": {"this_property": ["Our DFT code, r²SCAN single point (10 atoms, 81 k-points): 8 s on 4 vCPUs (AMD EPYC 7R43).", "Our DFT code, HSE06 single point with band energies (10 atoms, 4×4×4 k-mesh, bands at 1 k-point): 8 s on 16 vCPUs (AMD EPYC).", "Our DFT code, r²SCAN single point with band energies (10 atoms, 180 k-points, bands at 4 k-points): 6 s on 4 vCPUs (Intel Xeon 6975P-C).", "Our DFT code, r²SCAN DFPT Γ-point phonons, permittivity and Born charges with their ground state (10 atoms, 81 k-points, further k-points of its own for the field's response): 22 s on 4 vCPUs (AMD EPYC 9R45).", "pydefect, finite-size charge corrections, 12 runs: 2 to 3 s each on 4 vCPUs (AMD EPYC), summing to 33 s.", "Its runs, timed or not, include those on the perfect crystal, and any on an element, but not those behind its hull of competing phases."]}}